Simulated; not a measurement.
{"formula": "LaY6Sc2", "space_group": "P-62m", "property": "relaxed structure and formation energy", "method": {"name": "r²SCAN", "program": "dft", "known_error": "On alloys and other crystals with few anions or none in our tests, it missed measured formation enthalpies by 0.05 eV per atom and volumes by 1.5% on average. Its competing phases and elements may have used any of our builds. Put on one zero, their energies agreed within 0.13 meV per atom in nine of ten, but about one magnetic run in fifty ended in another state."}, "notes": ["A learned potential took the relaxation's first steps, and DFT finished it. No distortion of lower symmetry was looked for, except any that an order of spins or orbitals brings, so the crystal may be unstable against one.", "The hull is built from a list of measured and predicted phases of these elements, in the same method. Most of those were relaxed by a learned potential and then loosely by DFT, which in a few left the potential's cell as it was.", "In our tests the cohesive energies of 22 transition metals missed by 0.4 eV per atom on average, and a compound carries its elements' errors in proportion.", "The states at the Fermi level are averaged over about 0.1 eV.", "A label such as Y1 counts that element's sites, in the structure's order.", "The formation energy is relative to double hcp La, hcp Y (ferromagnetic in r²SCAN, unlike the real metal; the moments lower that metal by about 40 meV per Y atom) and hcp Sc (ferromagnetic in r²SCAN, unlike the real metal; the moments lower that metal by about 40 meV per Sc atom).", "Our list of phases has no other structure of this formula, so none was compared."], "caution": "Some of these results are doubtful; see the notes after them.", "structure": {"cell": {"a": 9.711, "c": 3.529}, "sites": [["La", "1a", 0, 0, 0], ["Y", "3f", 0.3655, 0, 0], ["Y", "3g", 0.6829, 0, 0.5], ["Sc", "2d", "1/3", "2/3", 0.5]], "relaxed_in": "r²SCAN", "before_relaxation": {"source": "a calculated one from the Alexandria database", "space_group": "P-62m", "cell": {"a": 9.601, "c": 3.524}, "sites": [["La", "1a", 0, 0, 0], ["Y", "3f", 0.3733, 0, 0], ["Y", "3g", 0.6914, 0, 0.5], ["Sc", "2d", "1/3", "2/3", 0.5]]}}, "values": {"formation_energy_eV_per_atom": 0.082, "energy_above_hull_meV_per_atom": 82, "cohesive_energy_eV_per_atom": 4.0, "band_gap_eV": 0.0, "states_at_fermi_level_per_eV_per_atom": 1.24, "unenhanced_sommerfeld_coefficient_mJ_per_K2_per_mol_of_atoms": 2.92, "density_g_per_cm3": 4.39, "volume_Å3_per_atom": 32.03, "magnetic_order": "ferromagnetic", "kind_of_order_is_decided_in_this_method": true, "net_moment_μB_per_formula_unit": 4.57, "dimensions_of_bonding": 3, "is_polar": false, "nearest_neighbours_Å": {"Y–Sc": 3.32, "La–La": 3.53, "Y–Y": 3.53}, "neighbours": {"La": "2 La at 3.53 Å and 9 Y at 3.55 Å", "Y1": "8 Y (2 at 3.53, 2 at 3.55 and 4 at 3.78 Å), 1 La at 3.55 Å and 4 Sc at 3.56 Å", "Y2": "2 Sc at 3.32 Å, 8 Y (2 at 3.53, 2 at 3.55 and 4 at 3.78 Å) and 2 La at 3.55 Å [anticuboctahedron]", "Sc": "9 Y (3 at 3.32 and 6 at 3.56 Å) and 2 Sc at 3.53 Å"}, "lowest_mixture_of_other_formulas": [{"formula": "Y", "share_of_atoms": 0.667}, {"formula": "Sc", "share_of_atoms": 0.222}, {"formula": "La", "share_of_atoms": 0.111}], "energy_above_that_mixture_meV_per_atom": 82}, "notes_on_the_results": {"notes": ["DFT often gives a metal weak moments that the real one lacks, so this one's may not be real."]}, "run_times": {"relaxation_and_ground_state": ["The learned potential PET-MAD, first guess at the structure, which DFT may not use (9 atoms): 11 s on 4 vCPUs (Intel Xeon).", "r²SCAN single point, 13 runs (9 atoms): from 13 s (176 k-points, light settings) to 85 s (350 k-points, spin-polarised) on 4 vCPUs (AMD EPYC), summing to 8.7 min.", "r²SCAN single point, 4 runs (18 atoms, 96 k-points, spin-polarised, light settings): 20 to 31 s each on 16 vCPUs (AMD EPYC), summing to 1.7 min.", "r²SCAN relaxation, 2 runs (9 atoms, spin-polarised, 6 steps): 31 s (160 k-points) and 66 s (350 k-points) on 16 vCPUs (AMD EPYC).", "r²SCAN single point with band energies (9 atoms, 350 k-points, bands at 104 k-points, spin-polarised): 32 s on 16 vCPUs (AMD EPYC).", "Together these used 97 vCPU-minutes."]}}